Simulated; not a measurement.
{"formula": "MgCd2ZnO4", "space_group": "Imma", "property": "lattice thermal conductivity", "of": {"temperature_K": 300}, "method": {"name": "the phonons' Boltzmann equation with three-phonon, four-phonon and isotope scattering, and wave-like tunnelling between branches, on forces from r²SCAN", "program": "The DFT code, phono3py 4.13 and FourPhonon 1.3, with our own scripts for the force constants", "known_error": "In our test of r²SCAN near 300 K on 7 crystals with such strongly damped phonons, it was typically a factor of 1.4 from the measured value, and mostly too low."}, "notes": ["Mg and Cd are ordered here on sites with like surroundings, over which a real sample may mix them at random. The conductivity is the ordered model's. Scattering by disorder is left out, so the disordered alloy's may be several times lower, above all where it mixes unlike masses.", "The conductivity is a mean over directions, for the perfect lattice as it is at 0 K, whether or not that survives to this temperature.", "The force constants were fitted to the forces in 86 randomly displaced supercells, with Born charges found by perturbation theory with r²SCAN.", "The strongest bonds set the cubic forces' share, which says little of a loosely held atom.", "The carriers' medians are weighted by the heat that each mode carries, and that of the free path needn't be the product of the other two. These medians follow whichever modes still carry the heat, so more scattering can raise them.", "Branches are counted from the lowest at each wavevector.", "The phonons' mesh has 490 wavevectors, and a listed mode's share of the heat is that of all its equivalent wavevectors together. The modes nearest Γ also stand for the longer waves that the mesh misses, so their shares, and those of the lowest frequencies, depend on the mesh.", "Tunnelling between branches is in the conductivity, and is left out of the shares of the heat and of the medians.", "The grains' walls are taken to scatter every phonon. The values by axis within one grain have the bulk crystal's tunnelling.", "An element's sites are numbered in the order in which the structure lists them.", "Wavevectors q are in the reciprocal axes of the conventional cell.", "The remaining notes are on the crystal's structure and ground state.", "The gap of an oxide of Zn, Cd, In or tetravalent Sn in r²SCAN is often half the real one."], "caution": "Some of these results are doubtful; see the notes after them.", "structure": {"cell": {"a": 6.327, "b": 6.345, "c": 8.975}, "sites": [["Mg", "4c", 0.25, 0.25, 0.25], ["Cd", "4a", 0, 0, 0], ["Cd", "4d", 0.25, 0.25, 0.75], ["Zn", "4b", 0, 0, 0.5], ["O", "8h", 0, 0.0206, 0.2577], ["O", "8i", 0.2314, 0.25, 0.4894]], "relaxed_in": "r²SCAN", "starting_structure": "a calculated one from the Alexandria database"}, "values": {"conductivity_W_per_m_K": 5.0, "conductivity_by_axis_W_per_m_K": {"a": 5.3, "b": 5.0, "c": 4.7}, "isotopically_pure_conductivity_W_per_m_K": 5.1, "conductivity_in_100_nm_grains_W_per_m_K": 3.3, "conductivity_by_axis_within_one_100_nm_grain_W_per_m_K": {"a": 3.6, "b": 3.2, "c": 3.0}, "frequency_below_which_heat_is_carried_in_100_nm_grains_cm-1": {"50%": 74, "90%": 258}, "percent_of_heat_by_the_lowest_three_branches_in_100_nm_grains": 71, "lattice_thermal_diffusivity_mm2_per_s": 1.6, "isochoric_heat_capacity_MJ_per_m3_K": 3.14, "heat_carriers": {"median_free_path_nm": 43, "median_speed_km_per_s": 3.0, "median_lifetime_ps": 14, "percent_of_heat_capacity_that_carries_half_the_heat": 0.33}, "frequency_below_which_heat_is_carried_cm-1": {"50%": 57, "90%": 164}, "percent_of_heat_by_frequency_cm-1": {"0 to 50": 44, "50 to 100": 37, "100 to 150": 8, "150 to 200": 3, "200 to 250": 2, "250 to 300": 3, "over 300": 4}, "percent_of_heat_by_branch": {"1": 17, "2": 44, "3": 21, "4": 1, "5": 1, "6": 1, "7 to 48": 15}, "modes_that_carry_the_most_heat": [{"branch": 2, "at": "q = (1/7, 1/7, 0)", "equivalent_wavevectors": 4, "frequency_cm-1": 34, "speed_km_per_s": 3.0, "lifetime_ps": 74, "percent_of_heat": 4.7}, {"branch": 2, "at": "q = (0, 0, 1/5)", "equivalent_wavevectors": 2, "frequency_cm-1": 24, "speed_km_per_s": 3.2, "lifetime_ps": 120, "percent_of_heat": 4.6}, {"branch": 2, "at": "q = (0, 1/7, 0)", "equivalent_wavevectors": 2, "frequency_cm-1": 25, "speed_km_per_s": 3.2, "lifetime_ps": 110, "percent_of_heat": 4.6}, {"branch": 2, "at": "q = (1/7, 1/7, 1/5)", "equivalent_wavevectors": 8, "frequency_cm-1": 42, "speed_km_per_s": 3.1, "lifetime_ps": 38, "percent_of_heat": 4.5}, {"branch": 2, "at": "q = (1/7, 0, 0)", "equivalent_wavevectors": 2, "frequency_cm-1": 24, "speed_km_per_s": 3.1, "lifetime_ps": 110, "percent_of_heat": 4.1}, {"branch": 1, "at": "q = (1/7, 1/7, 0)", "equivalent_wavevectors": 4, "frequency_cm-1": 33, "speed_km_per_s": 3.0, "lifetime_ps": 64, "percent_of_heat": 4.0}, {"branch": 1, "at": "q = (0, 0, 1/5)", "equivalent_wavevectors": 2, "frequency_cm-1": 23, "speed_km_per_s": 3.0, "lifetime_ps": 100, "percent_of_heat": 3.8}, {"branch": 3, "at": "q = (0, 1/7, 1/5)", "equivalent_wavevectors": 4, "frequency_cm-1": 63, "speed_km_per_s": 5.7, "lifetime_ps": 15, "percent_of_heat": 3.3}], "heat_capacity_weighted_anharmonic_linewidth_percent_of_frequency": 4.9, "cubic_forces_at_classical_thermal_displacements_percent_of_harmonic": 18, "four_phonon_percent_of_heat_carrying_phonons_scattering": 11, "tunnelling_percent_of_conductivity": 13}, "ground_state": {"method": "r²SCAN", "program": "dft", "energy_above_hull_meV_per_atom": 77, "magnetic_order": "none"}, "notes_on_the_results": {"notes": ["The conductivity would be 11% higher without four-phonon scattering, and unchanged in the relaxation-time approximation.", "Our own correction for the longest sound waves, which phono3py's mesh samples poorly, gives 15% of the conductivity.", "Tunnelling isn't calculated again for the mean values without four-phonon scattering, with one isotope of each element and in grains, but is held at 0.67 W/(m K).", "By the fitted force constants, the lowest optical mode at Γ is 103 cm⁻¹, with 97% of its kinetic energy on Cd (75% on Cd2 and 22% on Cd1); and the lowest mode of the waves that double the cell, at q = (1/2, 0, 1/2), is 78 cm⁻¹, moving the atoms mostly along b, with 88% of its kinetic energy on Cd (70% on Cd1 and 18% on Cd2) and 10% on O.", "At 300 K its phonons are strongly damped. Heat then also shifts their frequencies, which is left out, and can change the value by a third or more.", "A separate calculation of its harmonic spectrum, by frozen waves, found no imaginary mode at its own wavevectors."]}, "run_times": {"this_property": ["Drawing of randomly displaced supercells: 2 s on 4 vCPUs (Intel Xeon).", "r²SCAN single point, 88 runs: from 10 s (48 atoms, 12 k-points) to 88 s (80 atoms, 3×3×3 k-mesh) on 16 vCPUs (AMD EPYC), summing to 30 min.", "r²SCAN single point, 2 runs (48 atoms, 9 k-points): 23 to 25 s each on 4 vCPUs (AMD EPYC).", "r²SCAN DFPT permittivity and Born charges with their ground state (16 atoms, 5×5×5 k-mesh, 7×7×7 k-mesh for the density and further k-points of its own for the field's response): 1.7 min on 16 vCPUs (AMD EPYC).", "phono3py and FourPhonon, phonon Boltzmann transport with three-phonon scattering and randomly sampled four-phonon processes, after a fit of force constants to given forces (16 atoms, 490 three-phonon q-points): 4.7 min on 16 vCPUs (AMD EPYC).", "Together these used 9.9 vCPU-hours."]}}